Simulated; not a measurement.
{"formula": "Rb4PmAc3O8", "space_group": "R-3m", "property": "refractive index and optical absorption", "method": {"name": "r²SCAN by independent particles, moved to HSE06's gap, without excitons, local fields, phonons or spin–orbit coupling", "program": "our DFT code", "known_error": "We have no test with 4f electrons held in the core, and in our tests on 54 other crystals with direct gaps over 1.2 eV, it missed the refractive index measured below the gap by 3% on average."}, "notes": ["The 4f electrons of Pm are held in the core, so every transition from or to them is missing, and the real crystal can absorb light below these onsets.", "Spin–orbit coupling, which is left out, narrows the band gap by an estimated 0.28 eV, and may move the onsets by as much.", "The remaining notes are on the crystal's structure and ground state.", "Pm is calculated as trivalent, with its 4f electrons held in the core, so their moment and levels are left out. Its PAW file is pslibrary's, regenerated with an added f projector that was set by agreement with VASP.", "The gap in r²SCAN is usually too narrow, but the 4f levels that are left out, above all Pr's and Tb's, can really lie inside a wide gap, and make the real one narrower still.", "With spin–orbit coupling a gap in r²SCAN is usually too narrow, so it needn't be nearer the real one than the gap without.", "The ground state's values with spin–orbit coupling are our DFT code's without it, plus the changes that VASP finds in r²SCAN, since our DFT code can't add it with our PAW files that hold 4f electrons in the core."], "caution": "The crystal's structure or ground state is in some doubt; see the notes after the results.", "values": {"refractive_index_at_long_wavelengths": 1.85, "electronic_permittivity": 3.41, "refractive_index_at_589_nm": 1.88, "refractive_index_at_589_nm_by_polarisation": {"across c": 1.91, "along c": 1.83}, "birefringence_at_long_wavelengths": 0.069, "birefringence_at_589_nm": 0.077, "abbe_number": 35, "onset_of_direct_absorption_at_1_per_μm_eV": 4.55, "onset_above_band_gap_eV": 0.26, "onset_of_direct_absorption_at_10_per_μm_eV": 5.15, "direct_absorption_at_589_nm_per_μm": 0, "efficiency_of_an_ideal_solar_cell_0.5_μm_thick_by_direct_absorption_percent": 0.0}, "structure": {"cell": {"a": 7.618, "c": 19.726}, "sites": [["Rb", "3a", 0, 0, 0], ["Rb", "9e", 0.5, 0, 0], ["Pm", "3b", 0, 0, 0.5], ["Ac", "9d", 0.5, 0, 0.5], ["O", "6c", 0, 0, 0.2294], ["O", "18h", 0.1604, 0.8396, 0.5614]], "relaxed_in": "r²SCAN", "starting_structure": "a calculated one from the Alexandria database"}, "ground_state": {"method": "r²SCAN", "program": "our DFT code", "energy_above_hull_meV_per_atom": 11, "magnetic_order_without_4f_moments": "none"}, "notes_on_the_results": {"notes": ["Every transition is moved up by 0.83 eV, which makes the least direct gap 4.29 eV, as in HSE06. That is also its band gap. The calculated cell is nearly 4 copies of a smaller one, whose bands it folds together, so the least direct gap here may be an indirect gap of that smaller cell.", "The transition across r²SCAN's least direct gap, at Γ in this cell's folded zone, is weak: its Kane energy 2|p|²/m is 0.03 eV, as a mean over polarisations (0.04 across c and 0.00 along c). That is summed over the 2 transitions within about 0.03 eV of the lowest. The first transition at that point whose mean Kane energy is 1 eV or more lies 0.51 eV higher.", "Some polarisation reaches 1 per μm at 4.51 eV, and at 4.80 eV all of them do, a spread of 0.29 eV. By axis, it is first reached at 4.51 eV across c and 4.80 eV along c.", "Up to 11 eV, the mean ε₂, smoothed by 0.1 eV, has peaks of 2.8 at 7.3 eV, 4.0 at 8.4 eV and 4.1 at 10.0 eV.", "The onsets share the error of HSE06's gap. In our tests on crystals other than halides to which it gave 4 to 6 eV, HSE06 missed 14 measured band gaps by 0.4 eV on average, nearly always too narrow, and 28 edges of absorption by as much, either way.", "The remaining notes are on the crystal's structure and ground state.", "The ground state's band edges weren't searched for again with spin–orbit coupling, so its gap with that may be too wide."]}, "run_times": {"this_property": ["Our DFT code, HSE06 single point with band energies (16 atoms, 16 k-points, bands at 2 k-points): 2.3 min on 16 vCPUs (Intel Xeon).", "Our DFT code, r²SCAN single point with independent-particle optics, 2 runs (16 atoms, 4×4×4 k-mesh): 39 s (1 k-point for the optics, 71 empty bands) and 26 min (105 empty bands, k·p interpolation between the k-points) on 4 vCPUs (Intel Xeon).", "Together these used 2.4 vCPU-hours."]}}